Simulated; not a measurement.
{"formula": "Zn2BeO3", "space_group": "Imm2", "property": "Seebeck coefficient against doping and temperature", "of": {"carriers": "holes"}, "method": {"name": "Boltzmann equation at a constant relaxation time, on HSE06's bands with spin–orbit coupling, as our own script fitted them to its levels and r²SCAN's", "program": "The DFT code and BoltzTraP2 26.3.1", "known_error": "In our only tests with gaps over 1 eV in r²SCAN, on three oxides and TiCoSb, whose gaps reach 2.2 eV, it fell short of all 14 measured coefficients, typically by a third."}, "notes": ["BoltzTraP2 interpolated the bands from 261 k-points that symmetry leaves distinct, and misses further points near the edges by about 1 meV.", "Each mass is that of one parabolic band with as many holes and the same conductivity or Seebeck coefficient.", "While one sign of carrier conducts, the coefficient depends on how the relaxation time changes with energy, and not on its length. The second set of values has scattering in proportion to the density of states, which in doped crystals missed measurements by more, nearly always falling short, and sometimes had the wrong sign.", "Doping only moves the Fermi level in the static crystal's bands, which is crude at 10²¹ per cm³. Phonon drag and polarons are left out, and whether the crystal can be so doped or so heated isn't calculated.", "The remaining notes are on the crystal's structure and ground state.", "The gap of an oxide of Zn, Cd, In or tetravalent Sn in r²SCAN is often half the real one."], "caution": "Some of these results are doubtful; see the notes after them.", "structure": {"cell": {"a": 2.985, "b": 9.104, "c": 4.371}, "sites": [["Zn", "4d", 0, 0.3382, 0], ["Be", "2a", 0, 0, 0.0028], ["O", "2b", 0, 0.5, 0.298], ["O", "4d", 0, 0.1483, 0.2114]], "relaxed_in": "r²SCAN", "starting_structure": "a calculated one from the Alexandria database"}, "values": {"net_doping_per_cm3": [1e+18, 1e+19, 1e+20, 1e+21], "seebeck_coefficient_microvolt_per_K": {"300 K": [584, 386, 199, 68], "600 K": [687, 489, 295, 130], "900 K": [755, 557, 361, 183]}, "seebeck_coefficient_with_scattering_by_density_of_states_microvolt_per_K": {"300 K": [518, 321, 138, 32], "600 K": [616, 418, 225, 68], "900 K": [676, 478, 282, 107]}, "seebeck_coefficient_by_axis_microvolt_per_K": {"a": {"300 K": [582, 385, 198, 67], "600 K": [681, 483, 289, 118], "900 K": [740, 542, 345, 163]}, "b": {"300 K": [569, 371, 180, 84], "600 K": [746, 550, 364, 268], "900 K": [897, 700, 506, 330]}, "c": {"300 K": [590, 393, 206, 73], "600 K": [698, 500, 306, 142], "900 K": [766, 568, 372, 193]}}, "conductivity_over_relaxation_time_1e18_per_ohm_m_s": {"300 K": [0.023, 0.23, 2.2, 16], "600 K": [0.018, 0.18, 1.8, 15], "900 K": [0.015, 0.15, 1.5, 13]}, "conductivity_over_relaxation_time_by_axis_1e18_per_ohm_m_s": {"a": {"300 K": [0.052, 0.52, 4.9, 36], "600 K": [0.04, 0.4, 3.9, 31], "900 K": [0.031, 0.31, 3.1, 26]}, "b": {"300 K": [0.0022, 0.022, 0.2, 0.92], "600 K": [0.0018, 0.018, 0.17, 1.8], "900 K": [0.0024, 0.024, 0.25, 2.9]}, "c": {"300 K": [0.015, 0.15, 1.5, 11], "600 K": [0.013, 0.13, 1.2, 11], "900 K": [0.011, 0.11, 1.1, 10]}}, "fermi_level_below_the_valence_band_top_eV": {"300 K": [-0.11, -0.05, 0.02, 0.14], "600 K": [-0.29, -0.17, -0.04, 0.12], "900 K": [-0.49, -0.31, -0.13, 0.08]}, "conductivity_mass_in_electron_masses": {"300 K": [1.2, 1.2, 1.3, 1.8], "600 K": [1.6, 1.6, 1.6, 1.9], "900 K": [1.9, 1.9, 1.9, 2.2]}, "seebeck_mass_in_electron_masses": {"300 K": [2.0, 2.0, 2.1, 2.3], "600 K": [2.2, 2.2, 2.3, 2.5], "900 K": [2.5, 2.5, 2.6, 2.8]}, "highest_power_factor_over_relaxation_time_1e10_W_per_m_K2_s": {"300 K": 9.5, "600 K": 25, "900 K": 43}, "doping_at_that_power_factor_per_cm3": {"300 K": 2e+20, "600 K": 8e+20, "900 K": 1e+21}, "seebeck_coefficient_at_that_power_factor_microvolt_per_K": {"300 K": 139, "600 K": 143, "900 K": 183}, "gap_of_these_bands_eV": 3.57}, "ground_state": {"method": "r²SCAN", "program": "dft", "energy_above_hull_meV_per_atom": 64, "magnetic_order": "none"}, "notes_on_the_results": {"notes": ["The bands are r²SCAN's, corrected by a fit to HSE06's own levels at 78 k-points. Near the edges the fit misses a point that is left out of it by about 2 meV, on average.", "The bands have a gap of 3.57 eV, against a gap of 2.32 eV in r²SCAN with spin–orbit coupling.", "Within 0.3 eV of their top, the valence bands have maxima at Γ (one valley) and at Γ (one valley, 0.22 eV lower).", "The values without an axis are for grains of all orientations side by side. It can conduct under 5% as well along b as it does at best, so the coefficient there is of little use.", "The highest power factor is sought among the dopings of 10¹⁷ to 10²¹ per cm³ that give the coefficient the carriers' own sign, and leave the Fermi level within 0.5 eV of the gap. At 900 K it is still rising at one of those limits."]}, "run_times": {"this_property": ["r²SCAN+SOC single point with band energies, 2 runs (6 atoms, 144 k-points): 10 s (bands at 100 k-points) and 12 s (bands at 112 k-points) on 16 vCPUs (Intel Xeon).", "r²SCAN+SOC single point with band energies, 3 runs (6 atoms, 144 k-points): from 16 s (bands at 30 k-points) to 21 s (bands at 61 k-points) on 4 vCPUs (Intel Xeon), summing to 54 s.", "Gaussian-process model of a hybrid's correction to the bands, 3 runs: 2 to 3 s each on 4 vCPUs (AMD EPYC), summing to 7 s.", "HSE06+SOC single point with band energies, 2 runs (6 atoms, 135 k-points, light settings): 46 s (bands at 28 k-points) and 52 s (bands at 20 k-points) on 16 vCPUs (Intel Xeon).", "BoltzTraP2, band interpolation and Boltzmann transport (6 atoms, 10 bands, 261 irreducible k-points): 15 s on 4 vCPUs (AMD EPYC).", "BoltzTraP2, band interpolation and search for valleys (6 atoms, 10 bands, 261 irreducible k-points): 10 s on 4 vCPUs (AMD EPYC).", "Together these used 38 vCPU-minutes."]}}